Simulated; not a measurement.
{"formula": "RbSn2(PO4)3", "space_group": "R-3", "property": "doping limits", "method": {"name": "r²SCAN supercells of the charged native defects, at one k-point, corrected for their size, and set against HSE06's band edges", "program": "VASP 6.6.1, with our DFT code for the band edges and the permittivity, and pydefect 0.10.1 for the correction", "known_error": "Where two crystals' limits differed by 0.75 eV or more, the one with the lower value had reached the higher measured carrier density in 26 of 26 p-type pairs, mostly against three oxides, and 36 of 47 n-type ones, and in wide gaps the limits can be too hopeful by 0.7 eV or more."}, "notes": ["A limit is the Fermi level at which the first of these native defects costs nothing, and says nothing of whether a dopant dissolves or is shallow.", "The remaining notes are on the crystal's structure and ground state.", "The gap in r²SCAN is typically 20 to 30% too narrow, by our tests."], "structure": {"cell": {"a": 8.332, "c": 24.115}, "sites": [["Rb", "3a", 0, 0, 0], ["Rb", "3b", 0, 0, 0.5], ["Sn", "6c", 0, 0, 0.1493], ["Sn", "6c", 0, 0, 0.3443], ["P", "18f", 0.0017, 0.2894, 0.2505], ["O", "18f", 0.0299, 0.8265, 0.0955], ["O", "18f", 0.0392, 0.2174, 0.1965], ["O", "18f", 0.0743, 0.8557, 0.3964], ["O", "18f", 0.0896, 0.8593, 0.7042]], "relaxed_in": "r²SCAN", "starting_structure": "a measured one from the Crystallography Open Database"}, "values": {"host_band_gap_eV": 5.7, "p_type_limit_above_valence_band_eV": null, "n_type_limit_below_conduction_band_eV": null, "growth_for_these_limits": "the best for each doping"}, "ground_state": {"method": "r²SCAN", "program": "our DFT code", "energy_above_hull_meV_per_atom": 0, "magnetic_order": "none"}, "notes_on_the_results": {"notes": ["The limits are from vacancies of Rb, Sn, P and O; the vacancy of a whole PO₄ ion; interstitial Rb, Sn, P and O; the antisites O on Rb, O on P, O on Sn, Rb on O, P on O, P on Sn, Sn on O, Sn on Rb and Sn on P. Of the sites of O, only three were calculated. Net charges are in brackets, with any spin. With its electrons paired, each is taken at its usual charges, or, if it has none, at growing charges of both signs, up to one that is too great for it, and beyond 4 only as far as its ions' full charges lead. Unpaired electrons are tried where one of those states has a level for them. A listed state needn't be the defect's stable one anywhere in the gap, and at a high charge may include carriers that the host traps beside it. No molecular ion was calculated as an interstitial. The supercell has 108 atoms, and its images lie 9.4 Å apart. There, at one mean-value k-point, away from Γ, VASP relaxed 196 defect structures with PBEsol, and then, with r²SCAN, each defect's best at each charge that it held. A relaxation stops, often at its first step in the second functional, once it is predicted to gain under 4 meV more in the first or 8 meV in the second, and that gain is counted. One that runs out of steps may have up to 50 meV left. The size correction (after Kumagai and Oba) uses a static permittivity of 6.7.", "Aligned by the mean electrostatic potential, HSE06's valence-band top lies 0.86 eV below r²SCAN's, and its conduction-band bottom 0.28 eV above r²SCAN's, whose gap is 4.56 eV with the supercell's settings. These values leave out spin–orbit coupling, which hardly changes the ground state's gap. HSE06 can make a gap this wide too narrow, and both limits too hopeful. In our tests the limits were up to 0.7 eV too hopeful in main-group oxides and nitrides, and the gaps fell shortest in salts, while those of titanates and a tantalate were about right. The chemical potentials are bounded by the crystal's competing phases, calculated in our DFT code with r²SCAN at 0 K, and by O₂ at 1000 K and 1 bar, with free energies from CODATA and the NIST-JANAF tables. Any lower form of its own formula is ignored.", "p-type limit: not settled, since a calculation gave no energy for P on Sn (+), which might pin first. The structures that did settle put it at 1.16 eV or more, counted from the valence-band top into the gap. With the Fermi level at that value, the O vacancy (2+) costs nothing. This is with chemical potentials, counted from the elements at 0 K, of −3.78 eV for Rb, −4.36 eV for Sn, −5.16 eV for P and −1.10 eV for O, in equilibrium with O₂ gas at 1000 K and 1 bar, solid SnP₂O₇ from the Materials Project and solid RbPO₃ from the Materials Project.", "In that growth, with the Fermi level at the valence-band top, the formation energies, in the order in which the donors would pin it, are −2.32 eV for the O vacancy (2+), −1.81 eV for the PO₄ vacancy (3+), −1.04 eV for Rb on O (3+), −1.34 eV for interstitial Sn (4+), −1.22 eV for Sn on O (4+), −1.43 eV for interstitial P (5+), −0.47 eV for interstitial Sn (3+, spin 1/2), −0.01 eV for interstitial P (4+, spin 1/2), 0.22 eV for P on O (5+), 0.09 eV for Sn on Rb (+), 1.15 eV for Sn on O (6+), 0.38 eV for interstitial Sn (2+), 1.58 eV for Sn on O (5+, spin 1/2), 1.81 eV for P on O (4+, spin 1/2), 1.41 eV for Sn on O (3+, spin 1/2), 1.05 eV for the PO₄ vacancy (2+, spin 1/2), 0.56 eV for interstitial Rb (+), 1.95 eV for Rb on O (2+, spin 1/2), 3.20 eV for P on O (3+), 1.15 eV for the O vacancy (+, spin 1/2), 3.65 eV for Sn on O (2+), 5.26 eV for P on O (2+, spin 1/2), 7.01 eV for O on Sn (2+, spin 1), 3.80 eV for O on Rb (+), 4.04 eV for Rb on O (+), 9.20 eV for O on P (2+, spin 1/2), 4.76 eV for interstitial Sn (+, spin 1/2), 6.83 eV for P on O (+), 7.18 eV for Sn on O (+, spin 1/2), 8.02 eV for O on Sn (+, spin 1/2) and 8.79 eV for O on P (+). Where a defect costs more at a greater charge, by these energies it never takes that charge with the Fermi level in the gap. For a lower form of P on O (5+) there is only a rough estimate from PBEsol, by which it would pin the Fermi level later. Around the O vacancy (2+), one P atom nearby moves 1.1 Å away from the site, and then has 4 O at 1.49 to 1.68 Å.", "n-type limit: not settled, since a calculation gave no energy for interstitial O (2−), which might pin first. The structures that did settle put it at 0.68 eV or more, counted from the conduction-band bottom into the gap. With the Fermi level at that value, the Rb vacancy (−) costs nothing. This is with chemical potentials, counted from the elements at 0 K, of −2.38 eV for Rb, −0.22 eV for Sn, −1.13 eV for P and −2.91 eV for O, in equilibrium with solid RbSn₄(PO₄)₃ (structure by analogy), solid Rb₂SnP₂O₇ (structure by analogy) and solid Rb₂Sn(PO₄)₂ from OQMD. The limit depends on how stable solid RbSn₄(PO₄)₃ and solid Rb₂Sn(PO₄)₂ really are, for which only a predicted structure was used.", "In that growth, with the Fermi level at the conduction-band bottom, the formation energies, in the order in which the acceptors would pin it, are −0.68 eV for the Rb vacancy (−), 2.09 eV for the Sn vacancy (4−), 2.19 eV for O on Rb (3−), 2.42 eV for Sn on P (3−), 2.54 eV for P on O (3−), 2.44 eV for P on O (2−, spin 1/2), 3.98 eV for Rb on O (3−), 4.15 eV for the Sn vacancy (3−, spin 1/2), 2.98 eV for Sn on O (2−), 7.47 eV for the P vacancy (5−), 8.97 eV for O on Sn (6−), 3.25 eV for O on Rb (2−, spin 1/2), 8.44 eV for O on Sn (5−, spin 1/2), 6.91 eV for the P vacancy (4−, spin 1/2), 7.11 eV for O on Sn (4−), 4.04 eV for Rb on O (2−, spin 1/2), 2.27 eV for Sn on P (−), 2.46 eV for P on O (−), 7.93 eV for O on Sn (3−, spin 1/2), 9.94 eV for O on P (3−), 3.79 eV for Rb on O (−), 4.04 eV for Sn on O (−, spin 1/2), 4.57 eV for O on Rb (−), 9.28 eV for O on Sn (2−), 11.12 eV for O on P (2−, spin 1/2), 12.27 eV for O on Sn (−, spin 1/2) and 13.68 eV for O on P (−). Where a defect costs more at a greater charge, by these energies it never takes that charge with the Fermi level in the gap. For a lower form of O on Sn (6−) there is only a rough estimate from PBEsol, by which it would pin the Fermi level later. Around the Rb vacancy (−), its 12 nearest O (at first 2.80 to 3.28 Å away) move by under 0.05 Å on average.", "O on Rb (3+), O on Rb (2+), O on P (3+), O on Sn (4+), O on Sn (3+), P on O (7+), P on O (6+), Sn on Rb (3+) and Sn on Rb (2+) are left out, since each doesn't hold that charge here, and takes electrons from the valence band or from distant atoms. O on P (5−), O on P (4−), Sn on O (4−), Sn on O (3−) and Sn on P (2−) are left out, since each doesn't hold that charge here, and gives electrons to the conduction band or to distant atoms. Whether a defect holds a charge was tested only in PBEsol or r²SCAN, so a state that is left out might be held with the Fermi level between r²SCAN's band edge and HSE06's. One of the runs for each of Rb on O (3+) and O on Rb (3−) gave no usable energy, so a cheaper form may have been missed. A hole or an electron in a wide orbital that is made of a band's own states is taken to move with that band's edge from r²SCAN to HSE06. The formation energies above include that change, which is 0.86 eV for O on P (2+, spin 1/2)."]}, "run_times": {"this_property": ["Our DFT code, r²SCAN single point (36 atoms, 25 k-points): 11 s on 4 vCPUs (AMD EPYC).", "Our DFT code, HSE06 single point (36 atoms, 16 k-points): 59 s on 16 vCPUs (AMD EPYC).", "Our DFT code, r²SCAN single point with band energies (36 atoms, 50 k-points, bands at 4 k-points): 9 s on 16 vCPUs (AMD EPYC).", "Our DFT code, r²SCAN DFPT Γ-point phonons, permittivity and Born charges with their ground state (36 atoms, 25 k-points, further k-points of its own for the field's response): 83 s on 16 vCPUs (AMD EPYC).", "pydefect, finite-size charge corrections, 251 runs: 2 to 4 s each on 4 vCPUs, summing to 11 min.", "Our DFT code, r²SCAN DFPT permittivity and Born charges with their ground state (36 atoms, 25 k-points, further k-points of its own for the field's response): 18 s on 16 vCPUs (AMD EPYC).", "Our DFT code, RPA@r²SCAN dielectric matrix at one q-point with its ground state (36 atoms, 1 k-point, 2,016 empty bands, 150 eV screening cutoff): 42 s on 16 vCPUs (AMD EPYC).", "Our DFT code, DD-RSH-CAM single point (36 atoms, 16 k-points): 67 s on 16 vCPUs (AMD EPYC).", "Its runs, timed or not, include those on the perfect crystal, and any on an element, but not those behind its hull of competing phases."]}}